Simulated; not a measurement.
{"formula": "Al2SbP", "space_group": "I-42d", "property": "electronic permittivity and Born charges", "method": {"name": "HSE06 perturbation theory, with the ions held, on the structure from r²SCAN+rVV10", "program": "dft", "known_error": "In our tests of HSE06 on 19 crystals without moments, the electronic permittivity was typically 2% from the measured one, and at worst 35% too low."}, "notes": ["The indices and the reflectance, at normal incidence, hold well below the gap and above the vibrations, and the polarisability is by Clausius and Mossotti's relation. A single permittivity is a mean over directions, and the single index and the reflectance follow from the mean electronic permittivity. The principal indices are listed lowest first, and the birefringence is their spread.", "Tensors have x along a and y in the plane of a and b, and a Born tensor is that of the atom at its site's listed position, with a row for each direction of the field.", "The structure's stability wasn't tested in HSE06.", "The values leave out spin–orbit coupling.", "The remaining notes are on the crystal's structure and ground state.", "The gap in r²SCAN+rVV10 is typically 20 to 30% too narrow, by our tests."], "caution": "Some of these results are doubtful; see the notes after them.", "values": {"electronic_permittivity": 8.88, "refractive_index": 2.98, "principal_refractive_indices": [2.978, 2.981, 2.981], "birefringence": 0.003, "reflectance_below_the_gap": 0.248, "electronic_polarisability_Å3_per_formula_unit": 16.9, "electronic_permittivity_tensor": [[8.89, 0, 0], [0, 8.89, 0], [0, 0, 8.87]], "born_charges_e": [{"site": "Al", "mean": 2.09, "tensor": [[2.13, 0, 0], [0, 2.09, -0.09], [0, -0.05, 2.04]]}, {"site": "Sb", "mean": -1.6, "tensor": [[-1.69, -0.01, 0], [0.01, -1.69, 0], [0, 0, -1.43]]}, {"site": "P", "mean": -2.57, "tensor": [[-2.53, -0.06, 0], [0.06, -2.53, 0], [0, 0, -2.64]]}]}, "structure": {"cell": {"a": 5.814, "c": 11.541}, "sites": [["Al", "8d", 0.2879, 0.25, 0.125], ["Sb", "4a", 0, 0, 0], ["P", "4b", 0, 0, 0.5]], "relaxed_in": "r²SCAN+rVV10", "starting_structure": "a calculated one from the Alexandria database"}, "ground_state": {"method": "r²SCAN+rVV10", "program": "dft", "energy_above_hull_meV_per_atom": 36, "magnetic_order": "none"}, "notes_on_the_results": {"notes": ["Where the gap without exact exchange is narrow or closed, as it is here, HSE06's electronic permittivity can be far off."]}, "run_times": {"this_property": ["HSE06 single point (8 atoms, 75 k-points): 17 s on 16 vCPUs (AMD EPYC).", "HSE06 DFPT permittivity and Born charges with their ground state (8 atoms, 75 k-points, 144-point k-mesh for the field's response in a reduced basis, 1,440-point k-mesh for the sum of the electric susceptibility, 2×2×2 k-mesh for the exact exchange in that response): 19 min on 32 vCPUs (Intel Xeon).", "Together these used 10 vCPU-hours."]}}